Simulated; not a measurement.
{"formula": "CePd2Sn2", "space_group": "P2_1/m", "property": "band gap", "method": {"name": "HSE06, without phonons or spin–orbit coupling", "program": "dft", "known_error": "In our tests HSE06 closed several narrow gaps, of up to 0.3 eV, and an optical one of 0.75 eV. A zero can also be false where the real crystal has a lower symmetry."}, "notes": ["The remaining notes are on the crystal's structure and ground state.", "r²SCAN leaves the 4f electron of trivalent Ce at the Fermi level, which can make an insulator a metal. A partly filled 4f shell has several states in r²SCAN, and a calculation can end in one that is up to 0.1 eV per atom above the lowest.", "r²SCAN can give a metal moments that are too large, or that the real one lacks, and can choose the wrong order."], "caution": "The crystal's structure or ground state is in some doubt; see the notes after the results.", "structure": {"cell": {"a": 4.64, "b": 4.617, "c": 10.503, "beta": 91.29}, "sites": [["Ce", "2e", 0.239, 0.25, 0.2446], ["Pd", "2e", 0.2558, 0.25, 0.6289], ["Pd", "2e", 0.7889, 0.25, 0.001], ["Sn", "2e", 0.2798, 0.25, 0.8767], ["Sn", "2e", 0.7499, 0.25, 0.5004]], "relaxed_in": "r²SCAN", "starting_structure": "a calculated one from the Materials Project"}, "values": {"band_gap_eV": 0.0}, "ground_state": {"method": "r²SCAN", "program": "dft", "energy_above_hull_meV_per_atom": 0, "band_gap_eV": 0.0, "band_gap_with_spin_orbit_eV": 0.0, "magnetic_order": "antiferromagnetic", "kind_of_order_is_decided_in_this_method": false}, "repeats": [{"of": "relaxation and ground state", "report": ["It gave no result. It was stopped before it finished."], "run_times": {"this_calculation": ["The learned potential PET-OMat, finite-difference Hessian to precondition DFT's relaxation (20 atoms): 10 s on 4 vCPUs (AMD EPYC)."]}}], "notes_on_the_results": {"notes": ["The remaining notes are on the crystal's structure and ground state.", "The crystal's relaxation began in space group P4/nmm with 10 atoms in the primitive cell, and didn't keep that symmetry.", "The magnetic order is undecided, since the lowest states are too close to rank with confidence."]}, "run_times": {"this_property": ["HSE06 single point with band energies, with its SCF unconverged, 2 runs (20 atoms, 36 k-points, bands at 9 k-points, spin-polarised): 3.3 to 6.3 min each on 32 vCPUs (AMD EPYC).", "PBEsol+U single point, 2 runs (20 atoms, 8 k-points, spin-polarised): 29 to 38 s each on 4 vCPUs (AMD EPYC).", "PBEsol+U search for the lowest filling of the orbitals (20 atoms, 8 k-points, spin-polarised, light settings): 95 s on 4 vCPUs (AMD EPYC).", "HSE06 single point with band energies (20 atoms, 36 k-points, bands at 9 k-points, spin-polarised): 19 min on 32 vCPUs (AMD EPYC).", "Together these used 15 vCPU-hours."]}}